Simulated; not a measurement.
{"property": "core-level binding energies and their shifts (XPS)", "surface": "bare cubic TaN(100), distorted", "species": "EtCOOH (propionic acid), after a reaction on the surface. It is split into C3H5O2 (bonded to the surface's Ta) and H (bonded to the surface's Ta). Within the adsorbate 1 O–H bond opened.", "structure_from": "r²SCAN+rVV10 in our DFT code relaxed it, after a search with a learned potential. That search was for the whole adsorbate and met this product on the way, so other products may lie lower, and the barrier to it wasn't calculated. In that functional it lies at -4.02 eV from the clean slab and the free adsorbate.", "series": ["Core levels of the products of the adsorption of the carboxylic acids, RCOOH, on bare cubic TaN(100), distorted, changing the group R", "Core levels of the products of the adsorption of ethyl compounds, EtX, on bare cubic TaN(100), distorted, changing the head group X", "Core levels of the products of the adsorption of EtCOOH on the bare (100) faces of cubic nitrides and carbides, changing the compound"], "slab": "The slab was cut from the bulk crystal, with 3 atomic layers. The lowest is held at the bulk's places. The best arrangements from annealing with the learned potential PET-MAD-S were at most 0.01 eV lower in DFT. Here its cell has 48 Ta, 48 N, 3 C, 2 O and 6 H in all, on 1.54 nm², which makes 0.65 of the added species per nm². Real cubic TaN has vacancies. This perfect, thin slab distorts, which lifts one top N in four and lowers the energy by about 0.17 eV for each top Ta. That pattern is this cell's, not a measured one, and an adsorbate can change it. The clean face is metastable, as a rearranged form of a slab of 64 atoms lies about 0.9 eV lower in r²SCAN+rVV10.", "definition": "A binding energy is the energy that takes one electron out of that atom's core shell, with the other electrons relaxed and the nuclei held, as in the main line of an X-ray photoelectron spectrum (XPS). It counts from the Fermi level. For a shift from a gas, the clean face's work function is added. A shift is this line less the other, so that a positive one is a higher binding energy. Its initial-state part is the change in the depth of the shell's Kohn–Sham level without a hole, and its final-state part is the rest, which is negative where the hole is better screened. Satellites, multiplets and vibrations are left out.", "method": "Plane-wave PAW DFT in VASP 6.6.1, in r²SCAN, RPBE and PBEsol, all on that one structure, with a cutoff of 450 eV, real-space projectors, Gaussian smearing of 0.15 eV, a Γ-centred 3×3 mesh, and the Coulomb kernel cut off across the vacuum. The PAW files are Ta_pv, N_GW, C, O and H. Each energy is the difference of two self-consistent total energies, with and without the hole (ΔSCF). The hole is spherical and has no spin, and the rest of the core is frozen. The runs have no spin. The electron goes to the Fermi level. Our own classical correction, for a charge and its mirror image with the calculated dipole, takes out the repulsion of the hole's periodic images. Charges are Bader's, from critic2, and count the hole's own. They're only a rough guide to a shift, since a hole makes its atom's basin swell, and the border between two atoms of one element moves easily. So a species' gain of Bader electrons overstates what the hole draws from the slab, most of all where its atom is bonded to the surface. A bond here is a distance within about 0.4 Å of the sum of two covalent radii.", "scale": "The calculation gives only differences, so each functional is made to match one measured line of each element, which no shift depends on: O 1s at 539.9 eV in H2O gas (as given by Ozaki et al., 2016); C 1s at 290.84 eV in CH4 gas (as given by Wang and Chong, 2025); Ta 4f7/2 at 21.6 eV from the Fermi level in tantalum (as given by the X-Ray Data Booklet); N 1s at 405.52 eV in NH3 gas (as given by Jana and Herbert, 2023).", "known_errors": "Our lab check was on faces of metals, clean and with atoms or small molecules. r²SCAN missed 19 measured shifts of the substrate's own top atoms by 0.07 eV on average, or 20% of their mean size (RPBE by 0.06 eV and PBEsol by 0.06 eV), and by 0.1 at most, and had the right sign in 15 of the 15 of 0.2 eV or more. It missed 34 binding energies by 0.20 eV on average, or 0.05% (RPBE by 0.26 eV and PBEsol by 0.27 eV), and by 0.7 at most. In a change of those from one species or surface to another it missed by 0.29 eV, or 23% of the changes' mean size. That met our own marks. It had no case like this one, with such a species on this sort of substrate, so these values' errors may be larger. The scale of Ta is set in a metallic crystal, and carries over to other materials less well. On such scales r²SCAN's binding energies of gases were off from measurements by -0.1 to +0.1 eV for Sn, -1.2 to -0.3 eV for Ti, -1.1 to -0.3 eV for Cr, +0.3 to +0.4 eV for Fe and +0.2 to +0.9 eV for Co (at most 0.3%), and no other element was tested. A distance between such a line and another element's has that error too, and shifts between like compounds should be surer. On the molecules by which we chose the PAW files, r²SCAN's shifts differed on average from those of all-electron PySCF, whose whole core relaxes, by 0.03 eV for O (2%; 8 molecules; 0.05 eV in the final-state part alone), 0.05 eV for C (1%; 10 molecules; 0.03 eV in the final-state part alone), 0.19 eV for Ta (6%; 3 molecules; 0.07 eV in the final-state part alone) and 0.04 eV for N (1%; 8 molecules; 0.02 eV in the final-state part alone). In tests on Al, Cu or Ru, a line moved by 0.02 eV on average and 0.07 at most with the holes twice as far apart, at the same coverage (6 holes, in PBEsol); by 0.01 eV on average and 0.02 at most with a finer k-mesh (6 holes, in PBEsol); by 0.04 eV on average and 0.14 at most with a cutoff of 600 eV and exact projectors (6 holes, in r²SCAN). At the top of a tall species the holes' distance moved one by 0.11 eV. No thicker slab of a metal was tested. No shift of a surface species from a free molecule was checked against measurements, and such a one also has the error of the face's vacuum level. The lines are for this coverage, and include the field of the species in the other cells. In three PBEsol tests outside metals, a quarter of the coverage moved a line by 0.14 to 0.37 eV, or 14 to 27% of the species' change to the vacuum level. A line also depends on its structure: bonds 0.02 Å shorter moved one molecule's Hf 4f by 0.22 eV.", "substrate": {"about": "Its own lines are of a hole in a supercell of 128 atoms of the bulk crystal, at the slab's calculated lattice. The scales' crystals have lattices of their own, so even a pure metal's line can differ a little from the one that sets its scale.", "doubt": "Ta's levels in the clean slab's middle lie 0.8 eV higher than the bulk's, from the Fermi level in r²SCAN. So the slab is probably too thin, or too distorted, and its lines and shifts may be off by as much.", "binding_energy_eV": {"Ta 4f7/2": {"r²SCAN": 24.02, "RPBE": 23.92, "PBEsol": 23.89}, "N 1s": {"r²SCAN": 398.42, "RPBE": 398.45, "PBEsol": 398.64}}, "clean_face's_work_function_eV": {"r²SCAN": 3.28, "RPBE": 3.18, "PBEsol": 3.49}, "work_function_with_the_species_in_r²SCAN_eV": 3.21}, "lines": [{"line": "O 1s", "atom": "O1", "which_is": "O in C3H5O2, bonded to C, and to Ta of the surface", "atoms_like_it_with_itself": 2, "bond_lengths_ang": {"C": [1.27], "surface Ta": [2.12]}, "height_over_the_clean_face's_outermost_heavy_atom_ang": 1.5, "binding_energy_eV": {"r²SCAN": 532.52, "RPBE": 532.38, "PBEsol": 532.49}, "shifts": [{"from": "free EtCOOH's O bonded to C", "eV": {"r²SCAN": -2.26, "RPBE": -2.38, "PBEsol": -2.15}, "initial-state_part_in_r²SCAN_eV": 0.75, "final-state_part_in_r²SCAN_eV": -3.01}], "in_r²SCAN": {"bader_charge_without_and_with_the_hole_e": [-1.24, -0.75], "species'_gain_of_bader_electrons_with_the_hole": 0.59, "range_of_the_like_atoms'_initial-state_shifts_from_this_one_eV": [0.0, 0.07], "correction_for_the_hole's_images_already_included_eV": -0.01}}, {"line": "C 1s", "atom": "C2", "which_is": "C in C3H5O2, bonded to 2 O and C", "atoms_like_it_with_itself": 1, "bond_lengths_ang": {"O": [1.27, 1.27], "C": [1.5]}, "height_over_the_clean_face's_outermost_heavy_atom_ang": 2.1, "binding_energy_eV": {"r²SCAN": 287.63, "RPBE": 287.39, "PBEsol": 287.54}, "shifts": [{"from": "free EtCOOH's C bonded to 2 O and C", "eV": {"r²SCAN": -4.06, "RPBE": -4.11, "PBEsol": -3.84}, "initial-state_part_in_r²SCAN_eV": 0.32, "final-state_part_in_r²SCAN_eV": -4.38}], "in_r²SCAN": {"bader_charge_without_and_with_the_hole_e": [1.61, 0.37], "species'_gain_of_bader_electrons_with_the_hole": 1.01, "correction_for_the_hole's_images_already_included_eV": 0.0}}, {"line": "C 1s", "atom": "C3", "which_is": "C in C3H5O2, bonded to 2 H and 2 C", "atoms_like_it_with_itself": 1, "bond_lengths_ang": {"H": [1.09, 1.1], "C": [1.5, 1.52]}, "height_over_the_clean_face's_outermost_heavy_atom_ang": 3.6, "doubt": "With a hole in every cell the work function is under 2 eV, so the species probably draws too many electrons. In one such test, putting the holes twice as far apart cut those by 30%, and the line by 0.11 eV.", "binding_energy_eV": {"r²SCAN": 286.39, "RPBE": 286.33, "PBEsol": 286.26}, "shifts": [{"from": "free EtCOOH's C bonded to 2 H and 2 C", "eV": {"r²SCAN": -1.76, "RPBE": -1.84, "PBEsol": -1.71}, "initial-state_part_in_r²SCAN_eV": -0.03, "final-state_part_in_r²SCAN_eV": -1.73}], "in_r²SCAN": {"bader_charge_without_and_with_the_hole_e": [0.01, -1.06], "species'_gain_of_bader_electrons_with_the_hole": 0.51, "correction_for_the_hole's_images_already_included_eV": -0.13}}, {"line": "C 1s", "atom": "C4", "which_is": "C in C3H5O2, bonded to 3 H and C", "atoms_like_it_with_itself": 1, "bond_lengths_ang": {"H": [1.09, 1.09, 1.09], "C": [1.52]}, "height_over_the_clean_face's_outermost_heavy_atom_ang": 4.2, "doubt": "With a hole in every cell the work function is under 2 eV, so the species probably draws too many electrons. In one such test, putting the holes twice as far apart cut those by 30%, and the line by 0.11 eV. The hole draws much of an electron from the slab, although it lies over 4 Å above the surface. That state may be weak in a spectrum, whose main line would then lie higher.", "binding_energy_eV": {"r²SCAN": 286.37, "RPBE": 286.22, "PBEsol": 286.18}, "shifts": [{"from": "free EtCOOH's C bonded to 3 H and C", "eV": {"r²SCAN": -1.29, "RPBE": -1.48, "PBEsol": -1.28}, "initial-state_part_in_r²SCAN_eV": -0.03, "final-state_part_in_r²SCAN_eV": -1.26}], "in_r²SCAN": {"bader_charge_without_and_with_the_hole_e": [0.07, -1.15], "species'_gain_of_bader_electrons_with_the_hole": 0.54, "correction_for_the_hole's_images_already_included_eV": -0.08}}, {"line": "Ta 4f7/2", "atom": "Ta5", "which_is": "surface Ta bonded to 5 N, and to O of the species", "atoms_like_it_with_itself": 2, "bond_lengths_ang": {"N": [2.2, 2.22, 2.22, 2.26, 2.35], "species O": [2.11]}, "height_over_the_clean_face's_outermost_heavy_atom_ang": -0.6, "binding_energy_eV": {"r²SCAN": 23.94, "RPBE": 23.79, "PBEsol": 23.76}, "shifts": [{"from": "the substrate's own line", "eV": {"r²SCAN": -0.09, "RPBE": -0.12, "PBEsol": -0.13}, "initial-state_part_in_r²SCAN_eV": -0.21, "final-state_part_in_r²SCAN_eV": 0.12}], "in_r²SCAN": {"bader_charge_without_and_with_the_hole_e": [1.96, 1.48], "correction_for_the_hole's_images_already_included_eV": 0.0}}, {"line": "Ta 4f7/2", "atom": "Ta6", "which_is": "surface Ta bonded to H and 5 N", "atoms_like_it_with_itself": 1, "bond_lengths_ang": {"H": [1.79], "N": [2.11, 2.21, 2.23, 2.27, 2.35]}, "height_over_the_clean_face's_outermost_heavy_atom_ang": -0.5, "binding_energy_eV": {"r²SCAN": 23.84, "RPBE": 23.65, "PBEsol": 23.58}, "shifts": [{"from": "the substrate's own line", "eV": {"r²SCAN": -0.18, "RPBE": -0.26, "PBEsol": -0.31}, "initial-state_part_in_r²SCAN_eV": -0.33, "final-state_part_in_r²SCAN_eV": 0.15}], "in_r²SCAN": {"bader_charge_without_and_with_the_hole_e": [2.0, 1.47], "correction_for_the_hole's_images_already_included_eV": 0.0}}], "agreement_of_the_functionals": {"shifts_whose_sign_they_agree_on": 5, "shifts_whose_sign_they_disagree_on": 0, "other_shifts_within_0.1_eV_of_zero_in_one_or_more": 1, "their_mean_span": "0.17 eV, or 10% of the shifts' mean size"}, "clean_face's_top_atoms'_binding_energies_in_r²SCAN_eV": ["Ta bonded to 5 N, 0.7 Å deep: 23.85"], "structure": {"about": "In Å, with z along the outward normal. The atoms with lines are numbered, and the rest of the species and the slab's nearest atoms follow.", "cell_ang": [[12.409, 0.0, 0.0], [0.0, 12.409, 0.0], [0.0, 0.0, 21.0]], "atoms": ["O1 0.00 0.00 0.00", "C2 0.02 1.13 0.59", "C3 0.09 1.12 2.09", "C4 -0.04 2.49 2.72", "Ta5 -0.14 2.55 -2.09", "Ta6 -3.15 2.70 -2.05", "O 0.01 2.25 -0.01", "H -0.01 2.41 3.81", "H 0.77 3.15 2.40", "H -0.98 2.96 2.44", "H 1.03 0.64 2.35", "H -0.69 0.44 2.43", "H -3.22 2.81 -0.27", "N -1.78 1.10 -1.87", "Ta -0.13 -0.30 -2.09", "N -1.57 4.24 -1.91", "N 1.56 1.13 -2.13", "N -4.73 4.28 -2.04", "N -0.07 2.85 -4.33", "N -4.78 1.12 -2.08", "N -3.14 2.48 -4.39", "N 1.50 4.23 -2.07", "Ta -1.46 1.15 -4.10", "Ta -1.78 4.21 -4.19", "Ta -4.51 4.19 -4.25", "Ta 1.33 1.12 -4.30", "N -1.59 -1.99 -1.86", "Ta -3.06 5.86 -2.20", "Ta -4.89 1.15 -4.26", "Ta -3.13 -0.52 -2.23", "N 1.50 -1.98 -2.06", "Ta -6.40 2.76 -2.20", "Ta 1.62 4.21 -4.30", "Ta 3.16 2.79 -2.20", "Ta -0.20 5.89 -2.18"]}, "run_times": ["the ground state of a slab in VASP, in PBEsol and then RPBE and then r²SCAN (107 atoms): 2,579 s on 16 vCPUs (AMD EPYC).", "a core hole of a slab in VASP, in PBEsol and then RPBE and then r²SCAN, 6 runs (107 atoms): 2,497 to 4,327 s each on 16 vCPUs (AMD EPYC, Intel Xeon)."]}